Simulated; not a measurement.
{"formula": "Cs2V2O6·H2O", "space_group": "Pbcm", "property": "electric field gradients and quadrupole couplings", "method": {"name": "r²SCAN", "program": "dft", "known_error": "In our tests on 74 crystals, 83 quadrupole couplings of various elements lay typically 10% from the measured ones, and within 25% four times in five, though small ones can be far off."}, "notes": ["The gradients are for atoms at rest. Vzz is the tensor's principal value of largest size. A coupling is the size of eQVzz/h, for the isotope's tabulated quadrupole moment Q (Stone, IAEA, INDC(NDS)-0833, 2021). A site's number counts its element's sites in the structure's order.", "Our tests had no ²H. Where water or a CH₃, NH₃ or NH₄ group turns, a measured coupling is an average, and can be far smaller.", "The remaining notes are on the crystal's structure and ground state.", "In a chromate or an alkali metal's vanadate, the gap in r²SCAN can be too wide, as four were by 15 to 23% in our tests."], "caution": "Some of these results are doubtful; see the notes after them.", "values": {"sites": {"Cs1": {"Vzz_1e21_V_per_m2": 6.09, "asymmetry": 0.56, "isotope": "133Cs", "quadrupole_coupling_size_MHz": 0.505, "highest_NQR_line_MHz": 0.105}, "Cs2": {"Vzz_1e21_V_per_m2": 5.8, "asymmetry": 0.29, "isotope": "133Cs", "quadrupole_coupling_size_MHz": 0.481, "highest_NQR_line_MHz": 0.102}, "V": {"Vzz_1e21_V_per_m2": -3.77, "asymmetry": 0.66, "Vzz_axis": "at 38° to its shortest bond (to O)", "isotope": "51V", "quadrupole_coupling_size_MHz": 4.75, "highest_NQR_line_MHz": 0.97}, "O1": {"Vzz_1e21_V_per_m2": 3.27, "asymmetry": 0.41, "isotope": "17O", "quadrupole_coupling_size_MHz": 2.02, "highest_NQR_line_MHz": 0.588}, "O2": {"Vzz_1e21_V_per_m2": 3.34, "asymmetry": 0.87, "isotope": "17O", "quadrupole_coupling_size_MHz": 2.07, "highest_NQR_line_MHz": 0.558}, "O3": {"Vzz_1e21_V_per_m2": -13.7, "asymmetry": 0.85, "isotope": "17O", "quadrupole_coupling_size_MHz": 8.48, "highest_NQR_line_MHz": 2.3}, "O4": {"Vzz_1e21_V_per_m2": -2.8, "asymmetry": 0.47, "isotope": "17O", "quadrupole_coupling_size_MHz": 1.73, "highest_NQR_line_MHz": 0.5}, "O5": {"Vzz_1e21_V_per_m2": -2.99, "asymmetry": 0.64, "isotope": "17O", "quadrupole_coupling_size_MHz": 1.85, "highest_NQR_line_MHz": 0.52}, "H": {"Vzz_1e21_V_per_m2": 3.64, "asymmetry": 0.11, "isotope": "2H", "quadrupole_coupling_size_MHz": 0.251, "highest_NQR_line_MHz": 0.195}}}, "structure": {"cell": {"a": 5.704, "b": 18.225, "c": 9.018}, "sites": [["Cs", "4d", 0.0811, 0.2009, 0.25], ["Cs", "4d", 0.0869, 0.4672, 0.25], ["V", "8e", 0.3941, 0.6619, 0.5627], ["O", "4c", 0.7087, 0.25, 0], ["O", "4d", 0.2916, 0.8493, 0.25], ["O", "4d", 0.3806, 0.0518, 0.25], ["O", "8e", 0.2815, 0.5976, 0.0443], ["O", "8e", 0.3202, 0.1589, 0.5562], ["H", "8e", 0.4781, 0.0656, 0.1654]], "relaxed_in": "r²SCAN", "starting_structure": "a measured one from the Crystallography Open Database"}, "ground_state": {"method": "r²SCAN", "program": "dft", "energy_above_hull_meV_per_atom": 1, "magnetic_order": "none"}, "notes_on_the_results": {"notes": ["By Löwdin's projections, V's d orbitals hold 3.30 electrons, and dxy + dx²−y² − (dxz + dyz)/2 − dz² is −0.22, with z along the axis of Vzz. These counts move charge from anions to cations, so they compare only between sites with like neighbours, and to about 0.03 electron. A positive imbalance makes Vzz more positive, but uneven p orbitals, which aren't counted, often outweigh it.", "Where the asymmetry is near 1, Vzz's sign and axis say little."]}, "run_times": {"this_property": ["r²SCAN single point with electric field gradients (52 atoms, 40 k-points): 41 s on 16 vCPUs (AMD EPYC).", "r²SCAN single point (52 atoms, 40 k-points): 52 s on 16 vCPUs (AMD EPYC).", "Together these used 25 vCPU-minutes."]}}